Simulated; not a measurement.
{"formula": "HfZrCTe", "space_group": "R3m", "property": "Bader charges", "method": {"name": "r²SCAN, with Bader's analysis of the density", "program": "our DFT code", "known_error": "In our tests on over 100 crystals, our DFT code's and VASP's mean charges of an element differed by 0.01 e in the median, and by about 0.3 e at most, in perchlorates, where our DFT code's match a calculation with all the electrons."}, "notes": ["A Bader charge is not an oxidation state: in a salt it's usually smaller, and in an alloy it also counts how the atoms share the space.", "Our own script averages the atoms' charges, and gives any maximum of the density on a bond between two like atoms of a non-metal or metalloid to those atoms.", "Electrons between the atoms, as in an electride, count as an atom's unless the density has a maximum there.", "The values leave out spin–orbit coupling."], "structure": {"cell": {"a": 3.528, "c": 19.898}, "sites": [["Hf", "3a", 0, 0, 0], ["Zr", "3a", 0, 0, 0.2149], ["C", "3a", 0, 0, 0.6135], ["Te", "3a", 0, 0, 0.4412]], "relaxed_in": "r²SCAN", "starting_structure": "a calculated one from the Alexandria database"}, "values": {"mean_charges_e": {"Hf": 1.78, "Zr": 1.57, "C": -2.23, "Te": -1.12}, "mean_basin_volumes_Å3": {"Hf": 13.2, "Zr": 14.4, "C": 15.5, "Te": 28.3}}, "ground_state": {"method": "r²SCAN", "program": "our DFT code", "energy_above_hull_meV_per_atom": 75, "magnetic_order": "none"}, "run_times": {"this_property": ["Our DFT code, r²SCAN single point with Bader charges (4 atoms, 3,200 k-points): 81 s on 4 vCPUs (Intel Xeon)."]}}